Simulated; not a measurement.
{"formula": "Ge4Se3S", "space_group": "P-1", "property": "point defect", "of": {"defect": "Se on S's site"}, "method": {"name": "HSE06 supercell at one k-point, with the atoms relaxed from where r²SCAN+rVV10 left them after a search in PBEsol, and corrected for its size, with r²SCAN+rVV10's changes of energy in a larger supercell of 144 atoms", "program": "VASP 6.6.1, with our DFT code for the band gap and the permittivities, and pydefect 0.10.1 for the correction", "known_error": "This sort of defect wasn't checked systematically, but donors' levels deeper than 0.1 eV were 0.3 eV from measured ones on average, and anion vacancies' 0.5 eV; those tests had no larger supercell and no relaxation in the hybrid."}, "notes": ["Charges from +2 to −2 were calculated, in a supercell of 64 atoms whose images lie 11.8 Å apart. There, at one mean-value k-point, away from Γ, VASP relaxed 23 defect structures with PBEsol, and then, with r²SCAN+rVV10, the best at each charge that the defect held. A relaxation stops, often at its first step in the second functional, once it is predicted to gain under 4 meV more in the first or 8 meV in the second, and that gain is counted. One that runs out of steps may have up to 50 meV left. The size correction (after Kumagai and Oba) uses a static permittivity of 17 to 22 by axis.", "An electron that might trap itself beside it wasn't sought. Only the nearest neighbours are listed, so longer bonds may be left out.", "The remaining notes are on the crystal's structure and ground state.", "The gap in r²SCAN+rVV10 is typically 20 to 30% too narrow, by our tests."], "values": {"host_band_gap_eV": 1.46, "stable_charges": [0], "transition_levels": []}, "structure": {"cell": {"a": 5.877, "b": 5.877, "c": 11.481, "alpha": 101.78, "beta": 102.24, "gamma": 100.62}, "sites": [["Ge", "2i", 0.1279, 0.2457, 0.1247], ["Ge", "2i", 0.2415, 0.6162, 0.6207], ["Ge", "2i", 0.244, 0.8698, 0.3799], ["Ge", "2i", 0.3624, 0.255, 0.8678], ["Se", "2i", 0.2074, 0.6968, 0.1511], ["Se", "2i", 0.2975, 0.8065, 0.8499], ["Se", "2i", 0.3034, 0.2988, 0.3547], ["S", "2i", 0.1889, 0.2113, 0.6501]], "relaxed_in": "r²SCAN+rVV10", "starting_structure": "an ordered model of a disordered alloy, made by putting other elements into a structure from the Materials Project or the Crystallography Open Database and relaxing it with the learned potential PET-OMat"}, "ground_state": {"method": "r²SCAN+rVV10", "program": "our DFT code", "energy_above_hull_meV_per_atom": 31, "magnetic_order": "none"}, "notes_on_the_results": {"notes": ["VASP then relaxed the perfect cell and one of the defect's structures in HSE06, on the same lattice but without dispersion forces. The perfect cell's atoms moved by up to 0.01 Å, which gained 0.02 eV, and the defect's structures were given the same moves beforehand. The valence-band top is the perfect cell's highest level, moved by r²SCAN's step from its k-point to the true top. The gap of 1.46 eV is HSE06's by our DFT code on r²SCAN's structure, plus the 0.01 eV by which relaxing widened it at the cell's k-point.", "With r²SCAN+rVV10, VASP also relaxed the states that are stable or nearly so in a larger supercell, of 144 atoms whose images lie 15.6 Å apart, and corrected them likewise. That changed their energies by +0.01 eV at 0. HSE06 wasn't run in that cell, and its energies at those charges are given the same changes.", "The defect is neutral at every Fermi level, with no level found in the gap. No positive state was found to be stable in the gap. No negative state was found to be stable in the gap.", "Counting from the valence-band top, the study from r²SCAN+rVV10's energies, in HSE06's gap of 1.45 eV on r²SCAN's structure, has no level in the gap.", "At a charge of 0, it has 3 Ge at 2.56 Å, where S had 3 Ge at 2.43 Å.", "The defect's own relaxation in HSE06 gained 0.01 eV at 0."]}, "run_times": {"this_property": ["Our DFT code, r²SCAN single point (16 atoms, 32 k-points): 13 s on 4 vCPUs (AMD EPYC).", "Our DFT code, r²SCAN single point (16 atoms, 140 k-points): 18 s on 16 vCPUs (AMD EPYC).", "Our DFT code, r²SCAN single point with band energies, 3 runs (16 atoms): from 8 s (60 k-points, bands at 4 k-points) to 20 s (32 k-points, bands at 133 k-points) on 16 vCPUs (AMD EPYC), summing to 41 s.", "Our DFT code, r²SCAN single point with band energies (16 atoms, 32 k-points, bands at 15 k-points): 17 s on 4 vCPUs (AMD EPYC).", "Our DFT code, HSE06 single point with band energies (16 atoms, 60 k-points, bands at 9 k-points): 6.8 min on 32 vCPUs (AMD EPYC).", "Our DFT code, r²SCAN DFPT Γ-point phonons, permittivity and Born charges with their ground state (16 atoms, 84 k-points, 216-point k-mesh for the density and further k-points of its own for the field's response): 7.6 min on 16 vCPUs (AMD EPYC).", "pydefect, finite-size charge corrections, 22 runs: 2 to 3 s each on 4 vCPUs (AMD EPYC), summing to 57 s.", "Its runs, timed or not, include those on the perfect crystal, and the semilocal search for the defect's structures."]}}